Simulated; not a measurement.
{"material": "P4/mmm CoPt(001) on Pm-3m NdCd(100)", "family": "joints between two conductors", "design": {"substrate": "NdCd", "film": "CoPt", "fit": 1}, "method": "One abrupt interface between two stoichiometric slabs in vacuum, at 0 K, with the film strained to the substrate. Indices are on the axes of each space group's standard setting. Each crystal was relaxed beforehand in r²SCAN+rVV10 in VASP. The learned potential PET-MAD ranked its faces and endings, and with D3 chose the arrangement, and but for magnetic metals and some other magnets set the film's thinning and inner displacements and each slab's far face, which DFT holds as they are. r²SCAN+rVV10 in our DFT code (PAW, 480 eV, dipole correction) relaxed up to 6 Å on each side of the interface, and the same atoms of each slab alone, for up to three pairs of endings. The values are those of the pair with the highest work of separation less the cost of its two cuts, which is the potential's less what the bare slabs gain in DFT.", "check_against_measurements": {"summary": "The works were compared with published values for 30 pairs. The 6 pairs of solid elements, whose values rest on estimated surface energies, were 0.27 J/m² off (root mean square), but the 24 of a metal on a carbide, nitride or boride, mostly measured as liquid drops and then raised by 28% (the median by which the solid metals' calculated surface energies exceed their liquids' measured surface tensions), were 1.3 J/m² too high on average, and their differences hardly beat predicting none (1.15 against 1.26 J/m²). The work functions of 41 faces, nearly all of elements, were 0.31 eV off, and 0.11 eV too low on average. Works between other compounds, and the distance, are unchecked. About a fifth of the library was added after this comparison: most of its magnets, ordered alloys and semimetals, every crystal of over 24 atoms, and those with Pr, Nd or a noble gas.", "properties": {"work of separation": {"bar": "missed, with an error in a change of 1.18 J/m², against a bar of 0.45 and 1.44 for predicting no change", "least_change_taken_as_resolved": "1.45 J/m²"}, "contact potential": {"bar": "missed, with an error in a change of 0.41 eV, against a bar of 0.30 and 0.82 for predicting no change", "least_change_taken_as_resolved": "0.45 eV"}}}, "warnings": ["The 4f electrons of Nd are held in the core, as for a trivalent atom, by pslibrary's PAW files with an added f projector that was set by agreement with VASP.", "Nothing tests how far the two crystals would react in time, or whether this interface could be grown. Other faces, endings or oxygen contents can give very different values."], "substrate": {"formula": "NdCd", "space_group": "Pm-3m", "lattice_lengths_A": [3.823, 3.823, 3.823], "face": "(100)", "cells_in_the_ending": 1, "outer_planes_before_relaxing": "Nd, Cd at 1.9 Å", "on_the_relaxed_bare_face": "each element's outermost atom lies at a depth of 0.0 Å for Nd and 1.8 Å for Cd", "bare_work_function_eV": 2.94}, "film": {"formula": "CoPt", "space_group": "P4/mmm", "lattice_lengths_A": [2.672, 2.672, 3.711], "face": "(001)", "cells_in_the_ending": 1, "outer_planes_before_relaxing": "Pt, Co at 1.9 Å", "on_the_relaxed_bare_face": "each element's outermost atom lies at a depth of 0.0 Å for Pt and 1.7 Å for Co", "note": "The lattice lengths are the unstrained crystal's, and the bare levels the strained film's.", "bare_work_function_eV": 5.24}, "fit": "2 cells of CoPt(001) on 1 of NdCd(100), with [1-10] along [010], in 14.6 Å² and 24 atoms; the film is strained by +1.2% and +1.2% in the plane and −1.3% along its normal", "values": {"work_of_separation_J_per_m2": 4.19, "shortest_distance_across_A": 2.93, "contact_potential_eV": 2.3}, "standard_errors": {}, "definitions": {"work_of_separation_J_per_m2": "The energy to part the interface into two relaxed slabs, with the film still strained.", "shortest_distance_across_A": "The shortest distance between an atom of the substrate and one of the film.", "contact_potential_eV": "The film's work function less the substrate's, on the bare faces that join."}, "search": ["the learned potential PET-MAD, with D3's dispersion, relaxed 32 placings of 4 pairs of endings, and has a work of separation of 4.57 J/m² for this one", "NdCd ends, before relaxing and in one cell of its face, in Nd, Cd at 1.9 Å", "CoPt ends, before relaxing and in one cell of its face, in Pt, Co at 1.9 Å", "the potential has no spin, and was given La in place of Nd and Ni in place of Co", "in the search, ferromagnetic CoPt kept its bulk's structure throughout"], "other_endings": ["in the same DFT with CoPt ending in Co, Pt at 1.9 Å, which ranks 1.14 J/m² behind: contact potential +1.49 eV and work of separation 3.09 J/m², with a bare work function of 4.43 eV for CoPt and Co–Nd nearest across (its joined cell's furthest atom, of Nd, moved 0.11 Å)", "in the same DFT with NdCd ending in Cd, Nd at 1.9 Å and CoPt ending in Co, Pt at 1.9 Å, which ranks 1.23 J/m² behind: contact potential +0.40 eV and work of separation 3.00 J/m², with a bare work function of 4.03 eV for NdCd, a bare work function of 4.43 eV for CoPt and Co–Cd nearest across (its joined cell's furthest atom, of Cd, moved 0.30 Å)"], "bonding": "shortest distance across 2.93 Å (Pt–Nd, the film's atom first); contacts within 1.17 times their covalent radii and 0.7 Å of both atoms' shortest: Pt–Nd 27.4 per nm² at 2.93 Å", "structure": {"cell_A": [[3.823, 0.0, 0.0], [0.0, 3.823, 0.0], [0.0, 0.0, 43.2]], "symbols": "Cd Nd Cd Nd Cd Nd Cd Nd Co Pt Co Pt Co Pt Co Pt Co Pt Co Pt Co Pt Co Pt", "substrate_atoms": 8, "positions_from_the_learned_potential_A": [[1.92, 1.9, 7.05], [0.0, 3.82, 8.96], [1.92, 1.91, 10.99], [0.0, 0.0, 13.02], [1.91, 1.91, 14.93], [3.81, 3.82, 16.96], [1.89, 1.91, 18.88], [3.8, 3.82, 21.14], [3.79, 3.81, 36.15], [3.79, 1.89, 34.31], [3.79, 3.81, 32.48], [3.79, 1.89, 30.65], [3.79, 3.81, 28.82], [3.79, 1.89, 26.99], [3.79, 3.81, 25.15], [3.79, 1.89, 23.32], [1.88, 1.89, 36.15], [1.88, 3.81, 34.31], [1.88, 1.89, 32.48], [1.88, 3.81, 30.65], [1.88, 1.89, 28.82], [1.88, 3.81, 26.99], [1.88, 1.89, 25.15], [1.88, 3.81, 23.32]], "relaxed_positions_A": [[1.92, 1.9, 7.05], [0.0, 3.82, 8.96], [1.92, 1.91, 10.99], [0.0, 0.0, 13.02], [1.91, 1.91, 14.93], [3.82, 3.82, 16.86], [1.91, 1.91, 18.69], [3.82, 3.82, 20.79], [3.81, 3.82, 35.78], [3.81, 1.91, 33.94], [3.81, 3.82, 32.11], [3.81, 1.91, 30.28], [3.81, 3.82, 28.45], [3.81, 1.91, 26.63], [3.81, 3.82, 24.81], [3.81, 1.91, 23.01], [1.9, 1.91, 35.78], [1.9, 3.82, 33.94], [1.9, 1.91, 32.11], [1.9, 3.82, 30.28], [1.9, 1.91, 28.45], [1.9, 3.82, 26.63], [1.9, 1.91, 24.79], [1.9, 3.82, 23.01]], "largest_force_eV_per_A": 0.038}, "run_times": ["structure search with the learned potential PET-MAD and D3 (24 atoms): 59 s on 16 vCPUs (Intel Xeon).", "r²SCAN+rVV10 relaxation of a slab in our DFT code (24 atoms): 1,464 s on 16 vCPUs (Intel Xeon).", "r²SCAN+rVV10 single point of a slab in our DFT code, 4 runs (16 to 24 atoms): 34 to 427 s each on 16 vCPUs (Intel Xeon).", "r²SCAN+rVV10 relaxation of a slab in our DFT code, 3 runs (8 to 24 atoms): 59 to 2,180 s each on 16 vCPUs (AMD EPYC, Intel Xeon).", "r²SCAN+rVV10 single point of a slab in our DFT code, 3 runs (8 to 24 atoms): 42 to 1,046 s each on 16 vCPUs (Intel Xeon).", "r²SCAN+rVV10 relaxation of a slab in our DFT code, 3 runs (16 to 24 atoms): 62 to 1,365 s each on 16 vCPUs (AMD EPYC, Intel Xeon)."]}